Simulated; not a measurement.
{"title": "HBr breaking the Si–O back bond of (*O)₃SiF, on amorphous SiO₂ with 4.1 OH per nm², at site 1", "sort": "cleavage of a back bond", "process": "chemical etching, by neutral molecules or atoms in a vacuum, with no ions, light or solvent", "equation": "(*O)₃SiF + HBr(g) → (*O)₂SiBrF + *OH", "notation": "A star marks an atom that is bound to the rest of the solid, a dot a dangling bond, and (g) one molecule or atom in the gas.", "surface": "amorphous SiO₂ with 4.1 OH per nm². On the reacting Si atom, F took the place of OH. The values are those of this slab's site 1 alone, and a glass's other sites can differ widely, even with the same formula.", "molecules": ["HBr, hydrogen bromide"], "series": [{"series": "A molecule breaks one of a surface atom's bonds (the proton's relay: none; the surface: amorphous SiO₂ with 4.1 OH per nm²; the site: 1; the bond: to *O (a back bond); the atom's end groups: F; the atom's bonds to the solid: 3)", "what_changes": "the etchant", "here": "HBr"}, {"series": "A molecule breaks one of a surface atom's bonds (the etchant: HBr; the proton's relay: none; the atom's end groups: F; the atom's bonds to the solid: 3; the kind of bond: one to the solid)", "what_changes": "the surface and its site", "here": "amorphous SiO₂ with 4.1 OH per nm²; site 1; (*O)₃SiF; bond to *O (a back bond)"}, {"series": "A molecule breaks one of a surface atom's bonds (the etchant: HBr; the proton's relay: none; the surface: amorphous SiO₂ with 4.1 OH per nm²; the site: 1; the atom's end groups at first: F; the kind of bond: one to the solid; the earlier steps' gas: HF)", "what_changes": "the number of earlier steps on that atom", "here": "0, (*O)₃SiF, bond to *O (a back bond)"}], "method": {"slab": "The slab was cut from a glass that the learned potential PET-MAD-S 1.6 quenched from the melt, and that r²SCAN+rVV10 relaxed to zero stress. Its lower part is held, and the cut bonds there are capped with H or OH. That potential chose which silanols to condense, and annealed the top, and r²SCAN+rVV10 then chose among several forms. For this record DFT relaxed all but the 34 held atoms of the slab's 100 (Si₂₉H₁₁O₅₉F), in a periodic cell of 12.05 by 12.04 Å at 91° (1.45 nm²) that is 25 Å high. The cell's sides and the held atoms' places were set beforehand, with our DFT code, another plane-wave PAW code.", "dft": "Plane-wave PAW DFT in VASP 6.6.1, with a cutoff of 500 eV, the Γ point alone, Gaussian smearing of 0.01 eV and a dipole correction. Each gas is one molecule in a box, at the same cutoff. The PAW datasets are VASP's Br_GW, F_GW_new, H_GW, O_GW_new and Si, whose projectors are applied in real space on slabs. Structures were converged on r²SCAN+rVV10's own forces, to 0.03 eV/Å unless a doubt says otherwise, by our optimiser, in which a learned potential only chooses the next point. A few later relaxations took BFGS steps instead. Each energy is then a single point from a fresh start, with its total moment held at a whole number. Where a closed shell on a slab had orbitals that polarise easily, or a narrow gap, a start with opposed moments was tried too, and a triplet if that won, if the gap was narrow or, in r²SCAN+rVV10, if one atom had filled and empty levels close together. A molecule with a small gap was tried at other total moments. Other methods began from r²SCAN+rVV10's moments, and on a slab kept an open shell's total. The lowest state is given, and that search can miss a lower one. The values in HSE06-D3(BJ), rev-vdW-DF2 and RPBE are such single points on r²SCAN+rVV10's structures, and not those methods' own minima or saddles. RPBE has no dispersion term, so can put a state that dispersion binds, as it does a large adsorbed molecule, far too high. Short launches in RPBE start each run, seed its spins, and print the charges of r²SCAN+rVV10's orbitals, which they then hold still. Their energies and forces, of which VASP can warn, aren't used. HSE06's exact exchange is on VASP's coarser grid (PRECFOCK = Fast), which by an estimate puts about 1% of such cases off by 0.02 to 0.05 eV, or over 10% of a small value.", "search": "Paths were searched with the potential PET-MAD (PET-MAD-S 1.6, learned from r²SCAN without spin), with D3(BJ) added. From 3 choices of reacting atoms it relaxed 209 poses with the bonds half made, tried to climb from 31 of them to saddles, and drove the bonds from 16 other starts, and found 29 paths, repeats included. 6 of the lowest paths were then tried in DFT. The record gives one that runs downhill from the gas if there is one, and otherwise the lowest, preferring those without side reactions. Each saddle has a negative curvature in DFT, and was followed down on both sides. A lower path, or another reaction altogether, may exist. Any barrier between the gas and the path's start wasn't searched for in DFT. Beside those counts, a second search from 34 new starts, with another learned potential, offered DFT one further path. The lowest product was also sought by a second search, from new starts.", "clusters": "A value “on a cluster” is the slab's in HSE06-D3(BJ), plus the named method's less HSE06-D3(BJ)'s on H6BrFO3Si2, which is cut from each structure around the reacting atoms, with H on its 5 cut bonds. A gas is its own cluster. Those runs are PySCF's, all-electron and scalar-relativistic (X2C), with density fitting and no counterpoise correction. The functionals are in x2c-TZVPPall with added diffuse functions, and the VV10 and rVV10 terms are evaluated on densities that were converged without them. CCSD(T) is on restricted Hartree–Fock orbitals in x2c-TZVPPall, with a frozen core, and without the empty natural orbitals that MP2 and HSE06 hardly fill. MP2 adds those orbitals and the step to x2c-QZVPPall with diffuse functions, without extrapolating. Whatever the cluster leaves out, such as most of a molecule's binding by dispersion, stays the hybrid's. As a test of the cut, the change from r²SCAN+rVV10 to HSE06-D3(BJ) in the barrier differs by 0.04 eV between cluster and slab, or 3% of that value. In six steps of deposition, ωB97M-V's values on a cluster lay a mean 0.07 eV (6%) from its values on the whole slab in our DFT code, mostly binding more, and 0.19 eV (25%) for one adsorption.", "zero_point_terms": "They are harmonic, from the vibrations of 8 atoms at and around the reacting bonds, with all the others held. DFT's are from central differences of 0.03 Å, which soften the turning of an X–H, so that a free H₂'s or HF's reads up to about 200i cm⁻¹. "}, "known_errors": ["Where 17 saddles from the same search were set against experiments, mostly for small molecules on silicon and metals, r²SCAN+rVV10's energy from the gas was off by 0.38 eV on average (70% of their mean size), and too low in 16. Against seven measured activation energies of eliminations from silanes, halodisilanes and germanes in the gas, r²SCAN+rVV10 with zero-point terms was off by 0.18 eV on average (8%), and missed our mark on the changes between like reactions (0.28 eV off, or about 100% of their mean size). On those molecules ωB97M-V (7%) and CCSD(T) (5%) met our marks. The highest step of one atom's removal didn't predict the measured activation energies of eight whole etches of Si and SiO₂, and missed our mark. Three of those, all by halogens or their atoms, had a stage for which no path to a stable product was found, and the other five were off by 0.8 eV on average (about 80%). These checks, and any counts of repeated searches, are from calculations in our DFT code, another code. The quickest 26 of 28 steps that were searched afresh in both codes had the same sort of outcome, though in one a search found only a part of the path. Their r²SCAN+rVV10 barriers and other energies differed by a mean 0.018 eV (under 2%), and by at most 0.05 eV but for two reaction energies (0.13 and 0.28 eV), whose searches probably found different products. The other 2 weren't compared.", "In a random 44 steps with a whole barrier, a harder search from another seed moved that by a mean 0.04 eV (3%), and lowered no highest saddle by over 0.05 eV, but in two it found only a barrier 0.3 or 0.5 eV (5 or 48%) higher. Of eight with a partial or stray path, it lowered one by 1.05 eV (75% of those barriers' mean). Of 11 with no barrier, it gave a saddle in one. ", "Energies are electronic ones, extrapolated to no smearing, with no zero-point, thermal or entropy terms and no spin–orbit coupling. They hold for this slab and coverage, and the slab's size wasn't varied for this case."], "doubts": ["This is one patch of 1.5 nm² of one glass, whose sites differ from each other and from other patches'. It has strained small rings, and hollows about 5 Å deep."], "reacting_bonds": {"mechanism_searched": "The reacting Si atom gains Br, and the O atom from which it parts gains H.", "site_and_mechanism": "directly", "bonds_to_form": ["Si74–Br101", "O63–H102"], "bonds_to_break": ["Br101–H102", "Si74–O63"]}, "outcome": "One saddle was found on the path.", "values": [{"quantity": "barrier", "definition": "The energy of the saddle less that of the path's start.", "eV": {"r²SCAN+rVV10": 1.28, "CCSD(T) on a cluster": 1.49, "HSE06-D3(BJ)": 1.31, "rev-vdW-DF2": 1.18, "RPBE": 1.12, "ωB97M-V on a cluster": 1.33}, "agreement": "The slab's 3 methods with dispersion span 0.13 eV, or 10% of r²SCAN+rVV10's value.", "zero_point_term_to_add_eV": {"r²SCAN+rVV10": 0.08}}, {"quantity": "saddle's energy from the gas", "definition": "The energy of the saddle less that of the reactants apart. It's negative where the saddle lies below the gas's level.", "eV": {"r²SCAN+rVV10": 0.99, "CCSD(T) on a cluster": 1.17, "HSE06-D3(BJ)": 0.97, "rev-vdW-DF2": 0.91, "RPBE": 1.34, "ωB97M-V on a cluster": 1.01}, "agreement": "The slab's 3 methods with dispersion agree on the sign, and span 0.08 eV, or 8% of r²SCAN+rVV10's value. RPBE, without dispersion, has the same sign as r²SCAN+rVV10.", "zero_point_term_to_add_eV": {"r²SCAN+rVV10": 0.11}}, {"quantity": "reverse barrier", "definition": "The energy of the saddle less that of the path's end.", "eV": {"r²SCAN+rVV10": 1.61, "CCSD(T) on a cluster": 1.7, "HSE06-D3(BJ)": 1.64, "rev-vdW-DF2": 1.52, "RPBE": 1.87, "ωB97M-V on a cluster": 1.6}, "agreement": "The slab's 3 methods with dispersion span 0.12 eV, or 7% of r²SCAN+rVV10's value.", "zero_point_term_to_add_eV": {"r²SCAN+rVV10": -0.01}}, {"quantity": "largest rise", "definition": "Each method's own largest rise from one state to a later one, between the reactants and the products, among the states that it calculated. In r²SCAN+rVV10 it's from the path's start to the saddle.", "eV": {"r²SCAN+rVV10": 1.28, "CCSD(T) on a cluster": 1.49, "HSE06-D3(BJ)": 1.31, "rev-vdW-DF2": 1.18, "RPBE": 1.34, "ωB97M-V on a cluster": 1.33}, "agreement": "The slab's 3 methods with dispersion span 0.13 eV, or 10% of r²SCAN+rVV10's value.", "zero_point_term_to_add_eV": {"r²SCAN+rVV10": 0.08}}, {"quantity": "adsorption energy", "definition": "The energy of the path's start less that of the reactants apart. It's negative where the gas binds, before it reacts. Only places near the reacting sites were searched.", "eV": {"r²SCAN+rVV10": -0.29, "CCSD(T) on a cluster": -0.32, "HSE06-D3(BJ)": -0.35, "rev-vdW-DF2": -0.28, "RPBE": 0.21, "ωB97M-V on a cluster": -0.32}, "agreement": "The slab's 3 methods with dispersion agree on the sign, and span 0.07 eV, or 24% of r²SCAN+rVV10's value. RPBE, without dispersion, has the opposite sign to r²SCAN+rVV10.", "zero_point_term_to_add_eV": {"r²SCAN+rVV10": 0.03}}, {"quantity": "reaction energy", "definition": "The energy of the path's end less that of the reactants apart. It's negative where the step releases energy. The product is the minimum in which this path ends, and may not be the lowest.", "eV": {"r²SCAN+rVV10": -0.62, "CCSD(T) on a cluster": -0.53, "HSE06-D3(BJ)": -0.67, "rev-vdW-DF2": -0.62, "RPBE": -0.53, "ωB97M-V on a cluster": -0.59}, "agreement": "The slab's 3 methods with dispersion agree on the sign, and span 0.05 eV, or 8% of r²SCAN+rVV10's value. RPBE, without dispersion, has the same sign as r²SCAN+rVV10.", "zero_point_term_to_add_eV": {"r²SCAN+rVV10": 0.12}}, {"quantity": "reaction energy to the lowest product found", "definition": "The same equation's energy, to the lowest product found, which was built from another halogen's product of this step, and relaxed by DFT. No path to that product was calculated. This case's series take this value. Its route or site: directly. In it O63 is bonded to H102 and Si48; Si74 is bonded to F100, O78, O77 and Br101; Br101 is bonded to Si74; H102 is bonded to O63.", "eV": {"r²SCAN+rVV10": -0.76, "HSE06-D3(BJ)": -0.81, "rev-vdW-DF2": -0.76, "RPBE": -0.77}, "agreement": "The slab's 3 methods with dispersion agree on the sign, and span 0.05 eV, or 7% of r²SCAN+rVV10's value. RPBE, without dispersion, has the same sign as r²SCAN+rVV10."}], "rate_constants": {"about": "log₁₀ of rates in s⁻¹ over one saddle at one site, by harmonic transition-state theory. Each takes its method's energies, and r²SCAN+rVV10's quantum vibrations of the atoms that the zero-point terms cover, with those under 50 cm⁻¹ raised to that. The spread is that of the methods with dispersion. It isn't the whole error, since tunnelling, other paths, anharmonic motion and the other atoms' entropy are left out. None is given where a barrier is too low for the theory, or from a molecule that the method binds by under 3kT. They haven't been checked against measurements, and aren't rates of growth or etching.", "tables": [{"of": "From the gas over the saddle. It's for a free site and an ideal gas at 1 Torr, and holds while adsorbed molecules mostly desorb again. None is given where they would mostly fill the site.", "rates": [{"celsius": 25, "log10_per_second": {"r²SCAN+rVV10": -16.3, "CCSD(T) on a cluster": -19.3, "HSE06-D3(BJ)": -15.9, "rev-vdW-DF2": -15.0, "RPBE": -22.2, "ωB97M-V on a cluster": -16.7}, "spread_in_decades": 4.3}, {"celsius": 250, "log10_per_second": {"r²SCAN+rVV10": -8.3, "CCSD(T) on a cluster": -10.0, "HSE06-D3(BJ)": -8.1, "rev-vdW-DF2": -7.5, "RPBE": -11.6, "ωB97M-V on a cluster": -8.5}, "spread_in_decades": 2.5}, {"celsius": 600, "log10_per_second": {"r²SCAN+rVV10": -3.9, "CCSD(T) on a cluster": -4.9, "HSE06-D3(BJ)": -3.8, "rev-vdW-DF2": -3.4, "RPBE": -5.9, "ωB97M-V on a cluster": -4.0}, "spread_in_decades": 1.5}]}, {"of": "From the path's start over the saddle. The molecule can desorb instead, so this doesn't rank gases by how readily they react.", "rates": [{"celsius": 25, "log10_per_second": {"r²SCAN+rVV10": -11.3, "CCSD(T) on a cluster": -14.7, "HSE06-D3(BJ)": -11.8, "rev-vdW-DF2": -9.7, "RPBE": null, "ωB97M-V on a cluster": -12.1}, "spread_in_decades": 5.0}, {"celsius": 250, "log10_per_second": {"r²SCAN+rVV10": -1.5, "CCSD(T) on a cluster": -3.4, "HSE06-D3(BJ)": -1.8, "rev-vdW-DF2": -0.5, "RPBE": null, "ωB97M-V on a cluster": -1.9}, "spread_in_decades": 2.9}, {"celsius": 600, "log10_per_second": {"r²SCAN+rVV10": 3.7, "CCSD(T) on a cluster": 2.5, "HSE06-D3(BJ)": 3.5, "rev-vdW-DF2": 4.3, "RPBE": null, "ωB97M-V on a cluster": 3.4}, "spread_in_decades": 1.8}]}, {"of": "Backwards from the path's end over the saddle.", "rates": [{"celsius": 25, "log10_per_second": {"r²SCAN+rVV10": -14.9, "CCSD(T) on a cluster": -16.4, "HSE06-D3(BJ)": -15.4, "rev-vdW-DF2": -13.5, "RPBE": -19.3, "ωB97M-V on a cluster": -14.8}, "spread_in_decades": 2.9}, {"celsius": 250, "log10_per_second": {"r²SCAN+rVV10": -3.3, "CCSD(T) on a cluster": -4.2, "HSE06-D3(BJ)": -3.6, "rev-vdW-DF2": -2.5, "RPBE": -5.8, "ωB97M-V on a cluster": -3.2}, "spread_in_decades": 1.7}, {"celsius": 600, "log10_per_second": {"r²SCAN+rVV10": 2.9, "CCSD(T) on a cluster": 2.3, "HSE06-D3(BJ)": 2.7, "rev-vdW-DF2": 3.3, "RPBE": 1.3, "ωB97M-V on a cluster": 2.9}, "spread_in_decades": 1.0}]}]}, "states": {"about": "All of these are r²SCAN+rVV10's, unless a key names another method. An atom's number is its place in the cell, and a bonded neighbour is any atom within about 1.3 times the sum of the covalent radii, which at a saddle can be a mere contact. Energies count from the surface before the step, with any arriving gas far away. An imaginary wavenumber is from DFT's curvature along a direction that the optimiser's model gave, so its size is roughly a lower limit. Stiff vibrations are the harmonic ones above 1300 cm⁻¹, of the atoms around the reacting bonds alone. A slab's gap and edges are those of the whole thin slab at its k-points, surface states and underside included, so they aren't the material's own. Where a molecule has no bound empty level, its LUMO is a state of its box. The dipole is the whole cell's, and is positive where its positive end is on top. Bader's charges are from VASP's smooth valence density, in basins that critic2 found, and in tests lay up to 0.23 e from those of our DFT code (about 6% of Si's, and 10% of H's). ", "in_order": [{"state": "the surface before the step", "is": "a minimum", "lengths_Å": {"Si74–O63": 1.63}, "bonded_neighbours_Å": {"O63": "Si74 1.63, Si48 1.63", "Si74": "F100 1.58, O77 1.60, O78 1.61, O63 1.63"}, "bader_charges_e": {"O63": -1.62, "Si74": 3.26}, "gap_eV": {"r²SCAN+rVV10": 6.22, "HSE06-D3(BJ)": 7.36}, "band_edges_from_the_vacuum_eV": {"r²SCAN+rVV10": {"highest_filled": -8.31, "lowest_empty": -2.08}, "HSE06-D3(BJ)": {"highest_filled": -9.27, "lowest_empty": -1.91}}, "dipole_e_Å": -0.64, "angles_deg": {"Si74–O63–Si48": 125}}, {"state": "the arriving gas", "is": "a molecule of HBr", "lengths_Å": {"Br101–H102": 1.42}, "stiff_vibrations_per_cm": [2650], "bonded_neighbours_Å": {"Br101": "H102 1.42", "H102": "Br101 1.42"}, "bader_charges_e": {"Br101": -0.13, "H102": 0.13}, "homo_lumo_gap_eV": {"r²SCAN+rVV10": 6.77, "HSE06-D3(BJ)": 7.31}}, {"state": "the path's start", "is": "a minimum", "energy_eV": -0.29, "lengths_Å": {"Si74–Br101": 4.15, "O63–H102": 2.05, "Br101–H102": 1.43, "Si74–O63": 1.64}, "stiff_vibrations_per_cm": [2540], "bonded_neighbours_Å": {"O63": "Si48 1.64, Si74 1.64", "Si74": "F100 1.58, O77 1.60, O78 1.61, O63 1.64", "Br101": "H102 1.43", "H102": "Br101 1.43"}, "bader_charges_e": {"O63": -1.61, "Si74": 3.26, "Br101": -0.16, "H102": 0.17, "sum over the atoms from the gas": 0.01}, "gap_eV": {"r²SCAN+rVV10": 5.55, "HSE06-D3(BJ)": 6.35}, "dipole_e_Å": -0.69}, {"state": "the saddle", "is": "a saddle", "energy_eV": 0.99, "lengths_Å": {"Si74–Br101": 2.36, "O63–H102": 0.97, "Br101–H102": 2.37, "Si74–O63": 2.09}, "angles_deg": {"H102–Br101–Si74": 65, "O63–Si74–Br101": 79, "Br101–H102–O63": 109, "Si74–O63–H102": 107}, "stiff_vibrations_per_cm": [3595], "bonded_neighbours_Å": {"O63": "H102 0.97, Si48 1.67, Si74 2.09", "Si74": "O77 1.61, O78 1.64, O63 2.09, F100 1.61, Br101 2.36", "Br101": "Si74 2.36", "H102": "O63 0.97"}, "bader_charges_e": {"O63": -1.5, "Si74": 3.13, "Br101": -0.63, "H102": 0.68, "sum over the atoms from the gas": 0.04}, "gap_eV": {"r²SCAN+rVV10": 5.5, "HSE06-D3(BJ)": 6.34}, "dipole_e_Å": -0.84}, {"state": "the path's end", "is": "a minimum", "energy_eV": -0.62, "lengths_Å": {"Si74–Br101": 2.19, "O63–H102": 0.97, "Br101–H102": 4.56, "Si74–O63": 4.38}, "stiff_vibrations_per_cm": [3674], "bonded_neighbours_Å": {"O63": "H102 0.97, Si48 1.61", "Si74": "F100 1.57, O78 1.60, O77 1.61, Br101 2.19", "Br101": "Si74 2.19", "H102": "O63 0.97"}, "bader_charges_e": {"O63": -1.49, "Si74": 3.15, "Br101": -0.68, "H102": 0.69, "sum over the atoms from the gas": 0.01}, "gap_eV": {"r²SCAN+rVV10": 6.37, "HSE06-D3(BJ)": 7.19}, "dipole_e_Å": -0.63}]}, "structures": {"about": "Positions in Å of the reacting groups and the atoms that hold them, with the vacuum along +z. The minima and saddles are r²SCAN+rVV10's. The slab is periodic in its plane, so two bonded atoms may be printed a cell apart.", "the path's start": "Si48 7.62 2.43 11.99; O63 7.16 2.78 13.53; Si74 7.42 1.81 14.82; O77 6.26 0.72 14.91; O78 8.82 1.02 14.89; F100 7.29 2.73 16.10; Br101 4.69 4.92 14.58; H102 5.66 4.14 13.88", "the saddle": "Si48 7.63 2.42 11.94; O63 7.01 2.73 13.46; Si74 7.35 1.77 15.29; O77 6.27 0.59 15.15; O78 8.66 1.10 14.55; F100 8.04 1.91 16.73; Br101 5.80 3.44 15.92; H102 6.43 3.49 13.64", "the path's end": "Si48 7.53 2.58 11.96; O63 6.78 3.32 13.18; Si74 8.07 0.45 16.22; O77 6.97 0.27 15.05; O78 9.56 0.38 15.66; F100 7.89 -0.68 17.30; Br101 7.69 2.34 17.26; H102 6.95 4.28 13.20"}, "run_times": ["search for the lowest product with the learned potential PET-MAD and D3(BJ) (102 atoms): 506 s on 16 vCPUs (AMD EPYC).", "search for the step's paths with the learned potential PET-MAD and D3(BJ) (102 atoms): 4,019 s on 16 vCPUs (AMD EPYC).", "starts for a second search with the learned potential PET-MAD and D3(BJ) (102 atoms): 510 s on 8 vCPUs (AMD EPYC).", "searches for saddles and their ends with a learned potential, and not DFT (102 atoms): 74 s on one shared H100.", "single points on a second search's paths with the learned potential PET-MAD and D3(BJ) (102 atoms): 47 s on 4 vCPUs (AMD EPYC).", "first guesses at the step's saddles with the learned potential PET-MAD and D3(BJ) (102 atoms): 435 s on 16 vCPUs (AMD EPYC).", "relaxations with a learned potential, and not DFT (102 atoms): 37 s on one shared H100.", "checks of the proposed structures with the learned potential PET-MAD and D3(BJ) (102 atoms): 31 s on 8 vCPUs (AMD EPYC).", "single points of a molecule or a capped cluster in HSE06-D3(BJ), ωB97M-V, r²SCAN+rVV10, in a triple-zeta basis, in PySCF, 5 runs (2 to 13 atoms): 10 to 110 s each on 8 vCPUs (AMD EPYC, Intel Xeon).", "CCSD(T) of a molecule or a capped cluster in a triple-zeta basis, with MP2 in a quadruple-zeta one, in PySCF, 2 runs (2 to 11 atoms): 9 to 100 s each on 8 vCPUs (AMD EPYC, Intel Xeon).", "CCSD(T) of a molecule or a capped cluster in a triple-zeta basis, with MP2 in a quadruple-zeta one, in PySCF, 3 runs (13 atoms): 390 to 632 s each on 16 vCPUs (AMD EPYC)."]}